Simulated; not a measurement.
{"formula": "RbBa2IO6", "space_group": "R-3", "property": "Bader charges", "method": {"name": "r²SCAN, with Bader's analysis of the density", "program": "our DFT code", "known_error": "In our tests on over 100 crystals, our DFT code's and VASP's mean charges of an element differed by 0.01 e in the median, and by about 0.3 e at most, in perchlorates, where our DFT code's match a calculation with all the electrons."}, "notes": ["A Bader charge is not an oxidation state: in a salt it's usually smaller, and in an alloy it also counts how the atoms share the space.", "Our own script averages the atoms' charges, and gives any maximum of the density on a bond between two like atoms of a non-metal or metalloid to those atoms.", "The values leave out spin–orbit coupling.", "The remaining notes are on the crystal's structure and ground state.", "The gap in r²SCAN is typically 20 to 30% too narrow, by our tests."], "caution": "The crystal's structure or ground state is in some doubt; see the notes after the results.", "values": {"mean_charges_e": {"Rb": 0.84, "Ba": 1.63, "I": 3.61, "O": -1.29}, "mean_basin_volumes_Å3": {"Rb": 21.8, "Ba": 25.5, "I": 8.4, "O": 15.3}}, "structure": {"cell": {"a": 6.394, "c": 14.634}, "sites": [["Rb", "3a", 0, 0, 0], ["Ba", "6c", 0, 0, 0.2565], ["I", "3b", 0, 0, 0.5], ["O", "18f", 0.0444, 0.2598, 0.5748]], "relaxed_in": "r²SCAN", "starting_structure": "a calculated one from the Alexandria database"}, "ground_state": {"method": "r²SCAN", "program": "our DFT code", "energy_above_hull_meV_per_atom": 27, "magnetic_order": "none"}, "notes_on_the_results": {"notes": ["The remaining notes are on the crystal's structure and ground state.", "The crystal lies 27 meV per atom above another structure of this formula, one from our own calculations in space group P2_1/m."]}, "run_times": {"this_property": ["Our DFT code, r²SCAN single point with Bader charges (10 atoms, 6×6×6 k-mesh): 18 s on 4 vCPUs (Intel Xeon)."]}}